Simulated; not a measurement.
{"formula": "Sr2AlWO6", "space_group": "I4/mmm", "property": "orbital make-up of the electronic states", "method": {"name": "r²SCAN+U (U = 3 eV on W), with Löwdin's projections of the states", "program": "our DFT code", "known_error": "In our tests on eleven compounds of Cr to Ni, VASP's U, which acts on other orbitals than our DFT code's, gave the d states 1 to 9 points more of the valence edge, in one made the lowest empty state another band's, and moved the d states' centre up by up to 0.4 eV and the anion's p down by up to 0.6 in the five where those were compared, while another choice of orbitals often changes a share by 10 to 60% of itself."}, "notes": ["Our DFT code projects the states on free atoms' orbitals, made orthogonal by Löwdin's method, and our own script averages over energy, so counts and shares are approximate.", "A shell's centre is the mean energy of the middle 80% of its filled states, over all its element's atoms, and its marks are the means around their 10% and 90% points. Its count includes its share of the bonds, so a formally empty shell has one too.", "What a shell has below the lowest energy that is counted, as in the 2s bands of N, O and F, is left out, so its count can be short.", "Energies are from the valence-band top, and states are counted down to −12 eV. A shell may have gaps between its marks, so its centre is a mean and needn't be a level. Weight in a distant band can pull a mark far out, and the centre too.", "The U lowers the filled states of the shell that it acts on and raises the empty ones, so these figures depend on its size.", "The shares of the highest filled and the lowest empty state are means over any states that are degenerate with them. Those within 0.3 eV can differ, since a flatter band nearby can outweigh that state.", "The rest of the states lies in shells that aren't named, such as most elements' outer s, or in no orbital, as between the atoms. Most metals' empty p shells aren't projected on, so their neighbours' counts and shares take in part of that weight.", "The empty d shell of Sr is projected on for the shares, and not for the counts.", "The d shell of Sr is wide enough to take in part of the neighbours' states, so its weight in the filled states can be too high.", "These states are calculated without spin–orbit coupling, which would split W 5d.", "The remaining notes are on the crystal's structure and ground state.", "The gap in r²SCAN+U may be too narrow, but a U on Mo or W can also open a gap in a crystal that is really a metal.", "The magnetic orders were compared without spin–orbit coupling, which is strong on W, and can change which is lowest.", "r²SCAN+U can choose the wrong magnetic order, or give one to a crystal that really has none.", "A U can give moments to a compound with one d electron that really has none, as it does the metal SrVO₃, and VO₂, whose ions really pair."], "caution": "The crystal's structure or ground state is in some doubt; see the notes after the results.", "structure": {"cell": {"a": 5.54, "c": 7.626}, "sites": [["Sr", "4d", 0, 0.5, 0.25], ["Al", "2a", 0, 0, 0], ["W", "2b", 0, 0, 0.5], ["O", "4e", 0, 0, 0.2503], ["O", "8h", 0.2437, 0.2437, 0]], "relaxed_in": "r²SCAN+U (U = 3 eV on W)", "starting_structure": "a calculated one, made by putting other elements into a structure from the Materials Project or the Crystallography Open Database and relaxing it with the learned potential PET-OMat"}, "values": {"filled_shells": {"Al 3p": {"electrons_per_atom": 0.7, "centre_eV": -6.32, "lower_mark_eV": -7.7, "upper_mark_eV": -3.8}, "W 5d": {"electrons_per_atom": 3.3, "centre_eV": -5.63, "lower_mark_eV": -7.6, "upper_mark_eV": -0.7}, "O 2p": {"electrons_per_atom": 5.1, "centre_eV": -4.52, "lower_mark_eV": -7.1, "upper_mark_eV": -2.7}}, "shares_within_0.3_eV_of_the_valence_band_top_percent": {"W 5d": 50, "O 2p": 43, "Sr 4d": 4, "Al 3p": 1, "the rest": 3}, "shares_within_0.3_eV_of_the_conduction_band_bottom_percent": {"W 5d": 69, "O 2p": 21, "Sr 4d": 6, "the rest": 4}, "shares_of_the_highest_filled_state_percent": {"O 2p": 50, "W 5d": 45, "Sr 4d": 1, "Al 3p": 1, "the rest": 2}, "shares_of_the_lowest_empty_state_percent": {"W 5d": 69, "O 2p": 20, "Sr 4d": 7, "the rest": 5}}, "ground_state": {"method": "r²SCAN+U", "program": "our DFT code", "energy_above_hull_meV_per_atom": 15, "magnetic_order": "antiferromagnetic"}, "notes_on_the_results": {"notes": ["The remaining notes are on the crystal's structure and ground state.", "The crystal's relaxation began in space group C2/m with 10 atoms in the primitive cell, and ended within 0.03 Å of the higher symmetry of space group I4/mmm.", "The lowest calculated mixture of competing phases rests on the fitted energy of W, with which that metal's compounds are usually off by 0.1 eV for each of its atoms, and seldom by over 0.3. Alloys and other metal-rich compounds of W are left out in r²SCAN+U, and one of them might lower the mixture.", "The electrons with a U may settle in several states, and this is the lowest that a search found in this cell."]}, "run_times": {"this_property": ["Our DFT code, r²SCAN+U single point with density of states, 2 runs (20 atoms, 100 k-points, 700-point k-mesh for the density of states, spin-polarised): 65 to 87 s each on 16 vCPUs (AMD EPYC).", "Of these, the runs added for the analysis of the shells (methods run: r²SCAN+U) used 23 vCPU-minutes.", "Of these, the runs added for the analysis of the band edges (methods run: r²SCAN+U) used 17 vCPU-minutes.", "A calculation may also rest on runs that weren't added for it."]}}